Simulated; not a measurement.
{"material": "amorphous In₇₀Mg₃₀ oxide", "nominal_atomic_percent": {"In": 29.79, "Mg": 12.77, "O": 57.45}, "how_its_cells_were_made": "The learned potential PET-MAD-S 1.6 cooled 6 melts of about 101 atoms (starting temperature 3000 to 3600 K) at 68 to 210 K/ps, with its pressure corrected to DFT's, to 45% of their starting temperature, and then to 300 K in a few ps. VASP, in r²SCAN+rVV10 without spin, then relaxed each glass's atoms and volume at 0 K. Springs kept the hot anions from pairing. So fast a quench leaves more disorder than a real glass has, and the composition may really crystallise or unmix.", "cell": "Number 3 of 6. One cell's values scatter about the glass's.", "atoms_in_the_cell": {"In": 30, "Mg": 13, "O": 58}, "structure": {"method": "A learned potential's quench, last relaxed in r²SCAN+rVV10 by our DFT code.", "cubic_cell_side_angstrom": 10.886, "positions_angstrom": {"In": [[4.87, 3.09, 7.94], [0.35, 7.38, 0.93], [1.99, 5.79, 3.43], [7.84, 7.28, 0.68], [10.44, 2.91, 3.85], [7.87, 7.3, 6.69], [5.12, 0.89, 5.42], [8.13, 10.83, 4.65], [0.18, 10.69, 3.31], [10.52, 9.94, 6.59], [2.07, 4.96, 8.12], [8.31, 4.41, 8.99], [10.55, 7.12, 8.49], [2.53, 10.69, 7.34], [8.66, 10.28, 1.21], [7.48, 2.2, 2.39], [9.2, 4.66, 1.34], [0.68, 10.44, 9.77], [7.48, 3.24, 5.49], [6.08, 0.46, 10.59], [2.27, 2.87, 5.63], [4.63, 6.05, 6.01], [7.45, 5.93, 3.87], [3.48, 9.51, 0.74], [2.71, 7.89, 9.2], [2.65, 8.92, 3.83], [5.79, 8.97, 3.79], [3.08, 1.75, 10.44], [3.15, 1.22, 2.79], [0.89, 3.55, 0.29]], "Mg": [[3.23, 4.69, 0.84], [9.56, 1.78, 10.24], [8.2, 9.17, 9.26], [7.64, 0.97, 7.72], [5.89, 4.05, 10.83], [10.52, 5.09, 6.08], [9.99, 7.83, 3.61], [2.13, 7.88, 6.47], [4.94, 3.82, 3.36], [5.39, 9.11, 8.3], [4.85, 6.66, 1.74], [10.28, 2.15, 7.21], [5.37, 6.39, 9.27]], "O": [[4.16, 10.47, 4.07], [9.5, 10.6, 10.03], [0.59, 0.58, 7.69], [9.58, 7.6, 10.32], [9.04, 0.65, 6.41], [1.3, 6.33, 9.59], [7.23, 9.18, 0.14], [1.15, 1.52, 4.25], [1.02, 8.85, 8.19], [4.73, 5.64, 0.09], [9.9, 3.96, 10.33], [3.8, 6.39, 8.01], [0.9, 6.39, 6.85], [10.46, 3.13, 1.84], [3.92, 2.44, 4.28], [2.73, 2.76, 1.4], [9.85, 9.51, 4.64], [2.62, 3.77, 9.83], [7.58, 5.24, 0.07], [3.86, 5.27, 2.71], [6.7, 7.63, 8.4], [7.86, 1.31, 0.54], [6.78, 1.7, 4.25], [1.64, 8.78, 0.04], [3.67, 8.97, 7.37], [6.33, 2.13, 6.83], [4.43, 0.44, 0.99], [9.07, 6.61, 4.99], [3.12, 7.05, 4.95], [6.23, 7.28, 5.26], [9.42, 6.61, 2.04], [8.3, 4.04, 3.24], [0.88, 3.49, 7.13], [6.61, 7.1, 2.42], [6.41, 10.08, 5.65], [5.12, 2.27, 9.86], [1.58, 9.6, 5.55], [2.02, 10.42, 2.33], [9.32, 1.09, 3.18], [3.6, 1.5, 6.85], [1.37, 5.46, 1.32], [6.19, 4.58, 8.7], [5.87, 3.29, 1.75], [9.48, 3.38, 5.7], [4.14, 8.35, 2.39], [8.74, 2.39, 8.53], [1.05, 7.62, 3.13], [6.03, 4.65, 4.9], [2.84, 10.8, 9.53], [6.64, 10.57, 8.77], [0.71, 1.54, 10.54], [9.2, 8.64, 7.58], [10.23, 9.24, 1.96], [4.52, 8.41, 10.1], [7.3, 10.05, 2.87], [3.65, 4.22, 6.63], [0.97, 4.4, 4.54], [9.11, 5.71, 7.61]]}}, "density": {"method": "The volume that VASP's r²SCAN+rVV10 gave after the learned potential's quench.", "known_error": "It was 4% from the measured density (root mean square) in 45 oxide glasses and dense films.", "g_per_cm3": 6.04}, "thermal_conductivity": {"method": "Calculated by the harmonic theory of Allen and Feldman, in r²SCAN+rVV10 without spin, by our plane-wave PAW DFT code. That relaxed the cell's atoms again at its volume, to 0.003 eV/Å, and found its force constants by perturbation theory, at 500 eV and Γ. They were interpolated to 4×4×4 wavevectors, with the long-ranged forces of the Born charges. A mode's diffusivity sums its couplings to the others by the heat flux, and we gave that sum's delta function a Gaussian's standard deviation of 1.1 meV, which is four spacings of the lower half of the modes. The modes have Bose–Einstein statistics, and the structure is frozen at every temperature. Anharmonicity, the long free paths of sound waves, any electrons' heat and a film's interfaces are left out.", "known_error": "It usually reads low, and it failed its check on films. For about 55 bulk oxide glasses at room temperature, it gave a median 0.8 of the measured value, and 0.65 to 1.1 for eight in ten. About a quarter of those were measured as diffusivities, which we multiplied by our own heat capacities. For 19 oxide and nitride films the median was 0.8 too, but that range was 0.5 to 1.6, and it predicted the changes between one laboratory's films no better than assuming none. In–Zn and In–Ga–Zn oxides read 0.45 to 0.75, and no oxide of Hf or Zr could be checked. Other temperatures are nearly unchecked, and the cold values can be much lower still, as Si₃N₄'s was at 100 K.", "at_300_k_w_per_m_k": 0.831, "along_x_y_and_z_at_300_k_w_per_m_k": [0.857, 0.832, 0.804], "by_temperature_w_per_m_k": {"100 K": 0.42, "150 K": 0.582, "200 K": 0.698, "250 K": 0.777, "300 K": 0.831, "400 K": 0.896, "500 K": 0.931, "600 K": 0.951}}, "dielectric_response": {"method": "Perturbation theory in r²SCAN+rVV10 by our DFT code, on a shifted 2×2×2 mesh, with the ions' part from the harmonic modes at Γ. One soft mode can dominate that part in a cell.", "known_error": "These weren't themselves checked against measurements. In 356 oxide cells both constants were a median 2% above those of a method in VASP, whose static constant erred by about 25% against measured oxides. That one was 1.6 to 1.8 times too high for five of nine films with much La or Zr, and only 0.4 to 0.6 of the four highest measured constants, those of Nb₂O₅, SrTa₂O₆, LaLuO₃ and a bismuth borate.", "electronic_dielectric_constant": 4.17, "static_dielectric_constant": 13.6, "mean_born_charges_e": {"In": 3.18, "Mg": 2.04, "O": -2.1}}, "notes_on_the_results": {"remarks": ["2 of the 6 melts showed Bragg peaks at first, and ended amorphous only when cooled again, faster."]}, "run_times": ["r²SCAN+rVV10 relaxation, perturbation theory with a field and Allen–Feldman sums in our DFT code (101 atoms): 531 s on 16 vCPUs (AMD EPYC)."]}